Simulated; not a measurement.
{"formula": "CaMg3Ge2", "space_group": "C2/m", "property": "plasma frequency and Fermi velocity", "method": {"name": "r²SCAN", "program": "The DFT code and BoltzTraP2 26.3.1", "known_error": "In our tests on 28 metals, its plasma frequencies missed the measured ones by 13% in the median and were mostly too high, most of all in the magnets Fe and FeSn, at 1.7 and 2.6 times the measured."}, "notes": ["BoltzTraP2 interpolated the bands from 614 irreducible k-points. The sums over the Fermi surface are at 300 K, without spin–orbit coupling. The plasma frequency is Drude's, unscreened. All electrons are taken to have one mean free path λ, which isn't calculated. Correlations that make electrons heavier are left out."], "values": {"plasma_frequency_eV": 1.96, "rms_fermi_velocity_1e5_m_per_s": 3.25, "resistivity_times_mean_free_path_1e-16_ohm_m2": 46.7, "lowest_plasma_frequency_eV": 1.57, "highest_plasma_frequency_eV": 2.49, "resistivity_times_mean_free_path_along_best_axis_1e-16_ohm_m2": 32.1, "resistivity_times_mean_free_path_along_worst_axis_1e-16_ohm_m2": 66.9}, "structure": {"cell": {"a": 17.055, "b": 4.33, "c": 8.373, "beta": 119.51}, "sites": [["Ca", "4i", 0.1375, 0, 0.1993], ["Mg", "4i", 0.043, 0, 0.7085], ["Mg", "4i", 0.3195, 0, 0.0888], ["Mg", "4i", 0.3925, 0, 0.4897], ["Ge", "4i", 0.2093, 0, 0.7181], ["Ge", "4i", 0.4931, 0, 0.1469]], "relaxed_in": "r²SCAN", "starting_structure": "a calculated one from the Alexandria database"}, "ground_state": {"method": "r²SCAN", "program": "dft", "energy_above_hull_meV_per_atom": 122, "magnetic_order": "none"}, "notes_on_the_results": {"notes": ["The plasma frequency is 2.49 eV at 5° from c, 1.70 at 5° from the normal to the bc plane and 1.57 along b, with a root mean square of 1.96. On their own k-mesh, these sums have 0.31 states per eV and atom at the Fermi level.", "The resistivity times λ is 32.1 × 10⁻¹⁶ Ω m² at 4° from c, 55.0 at 4° from the normal to the bc plane and 66.9 along b, with a harmonic mean of 46.7."]}, "run_times": {"this_property": ["r²SCAN single point with band energies, 5 runs (12 atoms, 200 k-points): from 9 s (bands at 85 k-points) to 53 s (bands at 614 k-points) on 16 vCPUs (Intel Xeon), summing to 2.2 min.", "BoltzTraP2, band interpolation and Boltzmann transport, 3 runs (12 atoms, 4 bands): from 2 s (85 irreducible k-points) to 3 s (614 irreducible k-points) on 4 vCPUs (AMD EPYC), summing to 8 s.", "Together these used 35 vCPU-minutes."]}}